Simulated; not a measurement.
{"formula": "SrPd6Al12", "space_group": "R-3m", "property": "optical response and colour of a metal", "method": {"name": "r²SCAN", "program": "dft", "known_error": "In our tests on 21 metals, its reflectance near 633 nm missed the measured one by 4 percentage points in the median, but by 19 to 28 in copper, TiN and AuAl₂, and in an earlier test by 38 in VN."}, "notes": ["The spectrum is that of independent particles, without local fields or spin–orbit coupling. The free electrons' damping isn't calculated, but taken as 0.1 eV. The transitions between bands are smeared by 0.1 eV, and their lifetimes, which would smooth peaks and dips, are left out.", "A reflectance is a flat surface's at normal incidence, and the colour is that of its mirror reflection in daylight. They and ε are means over polarisations. The film is free-standing and has that mean ε, and the sunlight is AM1.5G. The sphere is far smaller than the wavelength, and a value for a range is a mean over photon energy.", "The lowest plasmon is taken as the first energy at which ε₁ rises through zero with an ε₂ under 2, or under 5 if that zero is sharp. The strongest peak of energy loss can lie far higher. Over 8 eV ε₁ often grazes zero, so the plasmon can be many eV wide, and another zero could have counted. Its energy hasn't been tested against measurement."], "values": {"unscreened_plasma_energy_of_free_electrons_eV": 2.17, "least_unscreened_plasma_energy_over_polarisations_eV": 2.05, "polarisation_of_plasmon_and_onset": "along c", "lowest_plasmon_eV": 16.34, "interband_onset_eV": null, "reflectance_percent": {"450 nm": 59, "550 nm": 60, "633 nm": 59, "650 nm": 60}, "permittivity_at_633_nm": {"ε1": 1.3, "ε2": 29}, "interband_ε2": {"0.5 eV": 56, "0.75 eV": 50, "1 eV": 42, "1.25 eV": 32, "1.5 eV": 32, "2 eV": 29, "3 eV": 17, "5 eV": 5.9}, "colour_CIELAB": {"L*": 82, "a*": -2, "b*": 0, "C*": 2}, "sunlight_absorbed_by_an_opaque_piece_percent": 39, "daylight_through_a_10_nm_film_percent": 15, "width_of_hyperbolic_range_eV": 0.0, "absorption_of_a_small_sphere_in_water_um2_per_um3": {"400 to 700 nm": 12, "700 to 1350 nm": 3.7}, "mean_interband_ε2_from_800_to_2500_nm": 41}, "structure": {"cell": {"a": 11.363, "c": 8.753}, "sites": [["Sr", "3a", 0, 0, 0], ["Pd", "18h", 0.1419, 0.8581, 0.5811], ["Al", "18g", 0.3835, 0, 0.5], ["Al", "18h", 0.0866, 0.9134, 0.3222]], "relaxed_in": "r²SCAN", "starting_structure": "a calculated one from the Alexandria database"}, "ground_state": {"method": "r²SCAN", "program": "dft", "energy_above_hull_meV_per_atom": 72, "magnetic_order": "none"}, "notes_on_the_results": {"notes": ["The free electrons' plasma energy is 2.17 eV (2.1 across c and 2.4 along c). The plasmon is given for light polarised along c, where the crystal conducts best. That polarisation's ε₁ first rises through zero at 0.32 eV, but with an ε₂ of 88 that is too damped to count as a plasmon. The lowest zero that is sharp, or has little loss, is the plasmon at 16.34 eV.", "For light polarised along c, the ε₂ of the transitions between bands is already over 1 at 0.3 eV, the lowest energy that is looked at, so no onset is given. A clear window, in which it stays under 1 just above the plasmon, is looked for only where the plasmon lies under 5 eV.", "At 633 nm, by axis, ε is 3.2 + 35i across c and −2.5 + 19i along c. Depending on the polarisation, it reflects 61% across c and 55% along c, a contrast of 5 points by the unrounded values.", "The absorption of a small sphere of it in water has no strong, clear peak between 0.5 and 5 eV, but rises to 91 μm² per μm³ by 5 eV. The sphere's plasmon needs ε₁ near −3.5 and a small ε₂.", "From 0.96 eV to 2.08 eV, ε₁ is negative for one polarisation and positive for another, and that is the widest of several such stretches. But to count as hyperbolic it has to be larger in size than ε₂ in both, and no such range is 0.05 eV wide. Within that stretch it comes nearest at 1.60 eV, where ε is 14 + 35i across c and −6.6 + 27i along c."]}, "run_times": {"this_property": ["r²SCAN single point with independent-particle optics (19 atoms, 6×6×6 k-mesh, 210 bands, k·p interpolation between the k-points): 97 s on 16 vCPUs (Intel Xeon)."]}}